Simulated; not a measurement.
{"step": "CH2C(C)O* → CH2CO* + C*", "face": "Pt(111)", "about": "Part of a network of reactions for the thermal atomic layer deposition of Pt on itself. The slab was cut from the crystal at rev-vdW-DF2's lattice (a = 3.954 Å), and is 6.8 Å thick, with its lowest 50% of atoms held. In rev-vdW-DF2's tests of this slab with Cl, CO and an adatom, a finer k-mesh than the energies' moved an energy of adsorption by up to 0.02 eV (1.5%), a wider cell (where the site was the same) by 0.03 eV (1.7%), and more held layers by 0.04 eV (2.7%), where the percentages are of those energies' mean size.", "method": "Plane-wave PAW DFT in our DFT code. rev-vdW-DF2 made the structures and vibrations, from starts that learned potentials proposed, and r²SCAN+rVV10, optB88-vdW and RPBE are single points on those structures. optB88-vdW is close kin to rev-vdW-DF2, so their agreement shows little, and RPBE has no dispersion, so it binds large fragments too weakly. A star marks what is adsorbed. Each fragment is alone in its cell on a clean face, where a film that grows is crowded and rough. Energies are electronic, with no zero-point energy unless they say so. The slab is Pt76, with its lowest 38 atoms held, in a cell of 1.29 nm² by 22.5 Å, with a dipole correction. Its k-mesh is 2×2 shifted for structures and 3×3 shifted for energies, which are extrapolated from a Gaussian smearing of 0.2 eV. Each energy had a search for lower electronic states. rev-vdW-DF2's also tested for a magnet, and the other methods have spin only where it found one. Wavenumbers are with the slab held still, so by the reduced mass the stretch of a bond to one of its atoms is too low, by up to about half where that atom is much the lighter. Reactants and products are each at their lowest found, and apart, from runs that aren't among those timed here. Atoms count as bonded within 1.22 times the sum of their covalent radii plus 0.1 Å, and hollows of different stacking aren't told apart.", "search": "The learned potential PET-MAD began 18 scans and 40 guesses with the bonds half made, and refined the lowest, which it also tried at 24 other places. Another learned potential climbed from 32 copies of the lowest tops. DFT tried 2 of the lowest paths, and a lower one may exist. Moves between sites and conformers are taken to be faster than the step. One calculator jumped between all these structures, which is the likely cause of any warning on its trajectory's energy.", "known_errors": ["Against 15 barriers of small molecules on Ru, Rh, Ir and NiAl, derived from measurements (three are those of functionals that match molecular beams, one of them RPBE), the mean absolute error was 0.41 eV (46% of the mean size) in rev-vdW-DF2, 0.50 (55%) in r²SCAN+rVV10, 0.35 (39%) in optB88-vdW and 0.16 (18%) in RPBE. On average rev-vdW-DF2 put the 7 from the gas 0.56 eV (77%) too low, the 5 splittings on the surface 0.29 eV (31%) too low and the 3 recombinations 0.28 eV (22%) too high. In rev-vdW-DF2, 29 differences between them of over 0.2 eV (0.87 on average) were 58% off, and 86% had the right sign. So rev-vdW-DF2 missed our pass mark (0.2 eV and 25%, with differences under 50% off and 85% right in sign). RPBE met it. Trends between faces are barely tested. No measured case had a halogen, a precursor or a large ligand, or was on Mo or a silicide.", "A random 162 steps were searched again on PET-MAD alone, about three times as hard and from another seed. In rev-vdW-DF2 its top was over 0.1 eV lower (about 14% of a typical barrier) in 24, and that much higher in 11. Only 10 of the lower ones were converged saddles that lead to the products, and those were at most 0.5 eV lower.", "As a test of the program alone, VASP made r²SCAN+rVV10 single points on the same structures for 1099 steps of smaller fragments without spin. Its barriers differed from our DFT code's by a mean 0.004 eV (0.6% of their mean size), and by at most 0.03."], "outcome": "The top is a saddle that was converged on DFT's forces, with a negative curvature along its mode. DFT relaxations from its two sides gave the structures before and after it. Those could stop at 0.05 eV/Å, so either may be a shelf and no true minimum.", "top_above_the_reactants_eV": {"rev-vdW-DF2": 0.68, "r²SCAN+rVV10": 0.62, "optB88-vdW": 0.73, "RPBE": 0.82, "range": "0.20 eV, 28% of their mean size (0.11 eV without RPBE)"}, "reaction_energy_eV": {"rev-vdW-DF2": -0.34, "r²SCAN+rVV10": -0.52, "optB88-vdW": -0.31, "RPBE": -0.22, "range": "0.30 eV, 86% of their mean size (0.21 eV without RPBE)", "signs": "agree"}, "rates": {"about": "By transition-state theory, at kT/h over the highest in free energy of the top and the two sides, with no tunnelling, diffusion or count of equivalent paths. Where two fragments meet, a constant is per site, and is to be multiplied by both coverages. The adsorbate's atoms vibrate harmonically on a rigid slab, with imaginary modes and those under 50 cm⁻¹ raised to that, which understates the entropy of what is loosely bound.", "°C": [200, 300, 400], "forward": {"rev-vdW-DF2_zero_point_change_to_the_top_eV": -0.05, "rev-vdW-DF2_prefactor_over_the_top_at_300_°C_per_s": "5.4e+12", "log10_rate_constant_per_s": {"rev-vdW-DF2": [6.1, 7.3, 8.1], "r²SCAN+rVV10": [6.6, 7.7, 8.5], "optB88-vdW": [5.4, 6.7, 7.7], "RPBE": [4.5, 6.0, 7.1], "range": [2.1, 1.7, 1.4], "range_without_RPBE": [1.2, 1.0, 0.8]}}, "backward": {"rev-vdW-DF2_zero_point_change_to_the_top_eV": -0.03, "rev-vdW-DF2_prefactor_over_the_top_at_300_°C_per_s": "4.0e+12", "log10_rate_constant_per_s": {"rev-vdW-DF2": [2.1, 3.9, 5.3], "r²SCAN+rVV10": [0.8, 2.9, 4.3], "optB88-vdW": [1.7, 3.7, 5.0], "RPBE": [1.8, 3.7, 5.1], "range": [1.3, 1.0, 1.0], "range_without_RPBE": [1.3, 1.0, 1.0]}}}, "in_rev-vdW-DF2": {"apart": {"CH2C(C)O*": "C to 3 Pt; C to 1 Pt", "CH2CO*": "C to 1 Pt (×2)", "C*": "C to 3 Pt"}, "along_the_path": {"before": {"eV_against_the_top_on_the_structures_mesh": -0.68, "parting_C1–C2_Å": 1.51, "bonded": "C to 3 Pt; C to 1 Pt"}, "top": {"eV_against_the_top_on_the_structures_mesh": 0.0, "parting_C1–C2_Å": 1.99, "bonded": "C to 3 Pt; C to 1 Pt (×2)"}, "after": {"eV_against_the_top_on_the_structures_mesh": -0.58, "parting_C1–C2_Å": 2.93, "bonded": "C to 3 Pt; C to 1 Pt (×2)"}}, "at_the_top": {"bonds_to_the_slab_Å": {"C1–Pt(s)": [1.92, 1.93, 2.0], "C2–Pt(s)": [2.26], "C3–Pt(s)": [2.07]}, "own_bonds_Å": {"C2–C3": 1.5, "C3–H4": 1.1, "C3–H5": 1.1, "C2–O6": 1.19}, "bader_charge_e": -0.23, "bader_charges_e": {"C1": -0.29, "C2": 0.99, "C3": -0.05, "H4": 0.07, "H5": 0.07, "O6": -1.03}, "work_function_eV": {"clean": 5.95, "with_it": 5.81}, "d_band_centre_of_the_bonded_atoms_when_clean_eV": -2.18, "largest_move_of_a_slab_atom_Å": 0.23, "wavenumbers_cm-1": "357i 113 129 203 279 375 450 535 595 626 670 875 1014 1052 1337 1755 2948 3015", "structure_Å": "C1 0.00 0.00 0.94; C2 -1.11 -1.05 2.22; C3 -2.53 -0.55 2.12; H4 -2.60 0.46 2.56; H5 -3.16 -1.25 2.68; O6 -0.53 -1.57 3.12; Pt(s) -0.97 1.39 0.05; Pt(s) 1.75 0.12 0.14; Pt(s) -0.64 -1.71 0.11; Pt(s) -3.15 -0.44 0.15"}}, "run_times": ["a search for a fragment's poses with the learned potential PET-MAD (82 atoms): 626 s on 16 vCPUs (AMD EPYC).", "a search for a step's saddles with the learned potential PET-MAD (82 atoms): 1,573 s on 16 vCPUs (Intel Xeon).", "rev-vdW-DF2 search for a saddle and its ends in our DFT code, with the learned potential PET-MAD choosing the steps (82 atoms): 2,002 s on 16 vCPUs (Intel Xeon).", "rev-vdW-DF2 relaxation of a slab in our DFT code (76 atoms): 85 s on 16 vCPUs (Intel Xeon).", "rev-vdW-DF2 single point on a slab in our DFT code, with a search for lower electronic states, 3 runs (76 to 82 atoms): 46 to 505 s each on 16 vCPUs (AMD EPYC, Intel Xeon).", "r²SCAN+rVV10 single point on a slab in our DFT code, with a search for lower electronic states, 2 runs (76 to 82 atoms): 208 to 472 s each on 16 vCPUs (AMD EPYC, Intel Xeon).", "optB88-vdW single point on a slab in our DFT code, with a search for lower electronic states, 2 runs (76 to 82 atoms): 71 to 80 s each on 16 vCPUs (AMD EPYC).", "RPBE single point on a slab in our DFT code, with a search for lower electronic states, 2 runs (76 to 82 atoms): 53 to 78 s each on 16 vCPUs (AMD EPYC).", "searches for saddles and their ends with a learned potential, and not DFT (82 atoms): 23 s on one shared H100.", "rev-vdW-DF2 force constants of an adsorbate by finite differences in our DFT code (82 atoms): 3,920 s on 16 vCPUs (Intel Xeon)."]}